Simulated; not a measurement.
{"formula": "Hf3Co4As4", "space_group": "Pm", "property": "plasma frequency and Fermi velocity", "method": {"name": "r²SCAN", "program": "The DFT code and BoltzTraP2 26.3.1", "known_error": "In our tests on 28 metals, its plasma frequencies missed the measured ones by 13% in the median and were mostly too high, most of all in the magnets Fe and FeSn, at 1.7 and 2.6 times the measured."}, "notes": ["BoltzTraP2 interpolated the bands from 341 irreducible k-points. The sums over the Fermi surface are at 300 K, without spin–orbit coupling. The plasma frequency is Drude's, unscreened. All electrons are taken to have one mean free path λ, which isn't calculated. Correlations that make electrons heavier are left out.", "These are the figures of the magnetic order that is given, and can change much with that order.", "The remaining notes are on the crystal's structure and ground state.", "r²SCAN puts the magnetic metals Cr, Fe and Co too low in energy beside many of their compounds, so one that has been made can seem unstable, most of all where that element is among its competing phases.", "r²SCAN can give a metal moments that are too large, or that the real one lacks, and can choose the wrong order."], "caution": "The crystal's structure or ground state is in some doubt; see the notes after the results.", "values": {"plasma_frequency_eV": 1.3, "rms_fermi_velocity_1e5_m_per_s": 1.65, "resistivity_times_mean_free_path_1e-16_ohm_m2": 57.0, "lowest_plasma_frequency_eV": 1.06, "highest_plasma_frequency_eV": 1.5, "resistivity_times_mean_free_path_along_best_axis_1e-16_ohm_m2": 48.3, "resistivity_times_mean_free_path_along_worst_axis_1e-16_ohm_m2": 72.9, "spin_polarisation_of_current_percent": 36}, "structure": {"cell": {"a": 6.294, "b": 3.854, "c": 7.087, "beta": 91.08}, "sites": [["Hf", "1a", 0, 0, 0], ["Hf", "1a", 0.4902, 0, 0.8571], ["Hf", "1b", 0.5254, 0.5, 0.4765], ["Co", "1a", 0.3903, 0, 0.2302], ["Co", "1a", 0.8578, 0, 0.6239], ["Co", "1b", 0.1766, 0.5, 0.7317], ["Co", "1b", 0.6652, 0.5, 0.1118], ["As", "1a", 0.2207, 0, 0.5352], ["As", "1a", 0.765, 0, 0.3021], ["As", "1b", 0.2859, 0.5, 0.0725], ["As", "1b", 0.7924, 0.5, 0.7933]], "relaxed_in": "r²SCAN", "starting_structure": "a calculated one from the Open Quantum Materials Database"}, "ground_state": {"method": "r²SCAN", "program": "dft", "energy_above_hull_meV_per_atom": 78, "magnetic_order": "ferromagnetic", "kind_of_order_is_decided_in_this_method": false}, "notes_on_the_results": {"notes": ["The plasma frequency is 1.50 eV along b, 1.30 at 14° from c and 1.06 at 14° from the normal to the bc plane, with a root mean square of 1.30.", "The resistivity times λ is 48.3 × 10⁻¹⁶ Ω m² along b, 54.9 at 7° from [10−1] and 72.9 at 14° from [101], with a harmonic mean of 57.0.", "The mean plasma frequency is 1.07 eV for the majority spin and 0.74 eV for the minority spin, which add in squares. In these sums the two spins have 0.08 and 0.29 states per eV and atom, with root-mean-square velocities of 2.93 and 1.06 × 10⁵ m/s. With one relaxation time, the current's spin polarisation is 36%, in favour of the majority spin.", "The remaining notes are on the crystal's structure and ground state.", "The magnetic order is undecided, since the lowest states are too close to rank with confidence."]}, "run_times": {"this_property": ["r²SCAN single point with band energies, 3 runs (11 atoms, 512 k-points, spin-polarised): from 46 s (bands at 341 k-points) to 94 s (bands at 124 k-points) on 16 vCPUs, summing to 3.2 min.", "BoltzTraP2, band interpolation and Boltzmann transport, 2 runs (11 atoms, 12 bands): 5 s (124 irreducible k-points) and 6 s (341 irreducible k-points) on 4 vCPUs (AMD EPYC).", "Together these used 52 vCPU-minutes."]}}